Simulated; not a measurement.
{"formula": "Li", "space_group": "Fm-3m", "property": "optical response and colour of a metal", "method": {"name": "r²SCAN", "program": "dft", "known_error": "In our tests on 21 metals, its reflectance near 633 nm missed the measured one by 4 percentage points in the median, but by 19 to 28 in copper, TiN and AuAl₂, and in an earlier test by 38 in VN."}, "notes": ["The spectrum is that of independent particles, without local fields or spin–orbit coupling. The free electrons' damping isn't calculated, but taken as 0.1 eV. The transitions between bands are smeared by 0.1 eV, and their lifetimes, which would smooth peaks and dips, are left out.", "A reflectance is a flat surface's at normal incidence, and the colour is that of its mirror reflection in daylight. They and ε are means over polarisations. The film is free-standing and has that mean ε, and the sunlight is AM1.5G. The sphere is far smaller than the wavelength, and a value for a range is a mean over photon energy.", "The lowest plasmon is taken as the first energy at which ε₁ rises through zero with an ε₂ under 2, or under 5 if that zero is sharp. The strongest peak of energy loss can lie far higher."], "structure": {"cell": {"a": 4.379}, "sites": [["Li", "4a", 0, 0, 0]], "relaxed_in": "r²SCAN", "starting_structure": "a measured one from the Crystallography Open Database"}, "values": {"unscreened_plasma_energy_of_free_electrons_eV": 6.89, "lowest_plasmon_eV": 7.41, "interband_onset_eV": 3.25, "reflectance_percent": {"450 nm": 96, "550 nm": 97, "633 nm": 97, "650 nm": 97}, "permittivity_at_633_nm": {"ε1": -11, "ε2": 0.63}, "interband_ε2": {"0.5 eV": 0.0, "0.75 eV": 0.0, "1 eV": 0.0, "1.25 eV": 0.0, "1.5 eV": 0.0, "2 eV": 0.0, "3 eV": 0.68, "5 eV": 0.71}, "plasmonic_quality_−ε1/ε2_at_633_nm": 17, "colour_CIELAB": {"L*": 99, "a*": -1, "b*": 2, "C*": 2}, "sunlight_absorbed_by_an_opaque_piece_percent": 5, "daylight_through_a_10_nm_film_percent": 77, "absorption_of_a_small_sphere_in_water_um2_per_um3": {"400 to 700 nm": 117, "700 to 1350 nm": 0.73}, "mean_interband_ε2_from_800_to_2500_nm": 0.0}, "measured": ["Measured on Li (Im-3m): plasma energy 6.4 eV (by fitting optical data).", "Measured on Li (Im-3m): plasma energy 6.4 eV (Drude fit to optical data)."], "ground_state": {"method": "r²SCAN", "program": "dft", "energy_above_hull_meV_per_atom": 0, "magnetic_order": "none"}, "notes_on_the_results": {"notes": ["With the transitions between bands, the lowest plasmon lies at 7.41 eV, where the mean ε₁ rises through zero and ε₂, with the free electrons' part, is 0.24.", "Up to 8 eV, the mean ε₂ of the transitions between bands has a local peak of 1.2 at 3.6 eV. It first reaches 1 at 3.25 eV. A clear window, in which it stays under 1 just above the plasmon, is looked for only where the plasmon lies under 5 eV.", "Between 0.5 and 5 eV, a small sphere of it in water absorbs with its most prominent peak at 2.83 eV, where its cross-section for each volume is 1071 μm² per μm³ and ε is −3.6 + 0.28i. The sphere's plasmon needs ε₁ near −3.5 and a small ε₂."]}, "run_times": {"this_property": ["r²SCAN single point with independent-particle optics (1 atom, 14×14×14 k-mesh, 7 empty bands): 4 s on 4 vCPUs (AMD EPYC)."]}}